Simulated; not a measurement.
{"formula": "Sc5Cu", "space_group": "C2/m", "property": "Bader charges", "method": {"name": "r²SCAN, with Bader's analysis of the density", "program": "our DFT code", "known_error": "In our tests on over 100 crystals, our DFT code's and VASP's mean charges of an element differed by 0.01 e in the median, and by about 0.3 e at most, in perchlorates, where our DFT code's match a calculation with all the electrons."}, "notes": ["A Bader charge is not an oxidation state: in a salt it's usually smaller, and in an alloy it also counts how the atoms share the space.", "Our own script averages the atoms' charges, and gives any maximum of the density on a bond between two like atoms of a non-metal or metalloid to those atoms.", "Electrons between the atoms, as in an electride, count as an atom's unless the density has a maximum there.", "The remaining notes are on the crystal's structure and ground state.", "r²SCAN can give a metal moments that are too large, or that the real one lacks, and can choose the wrong order."], "caution": "Some of these results are doubtful; see the notes after them.", "structure": {"cell": {"a": 11.122, "b": 3.338, "c": 7.865, "beta": 113.08}, "sites": [["Sc", "2a", 0, 0, 0], ["Sc", "4i", 0.3288, 0, 0.2049], ["Sc", "4i", 0.3625, 0, 0.6331], ["Cu", "2c", 0, 0, 0.5]], "relaxed_in": "r²SCAN", "starting_structure": "a calculated one from the Alexandria database"}, "values": {"mean_charges_e": {"Sc": null, "Cu": -2.3}, "mean_basin_volumes_Å3": {"Sc": 19.7, "Cu": 29.6}, "electrons_outside_the_atoms_per_formula_unit": null}, "ground_state": {"method": "r²SCAN", "program": "our DFT code", "energy_above_hull_meV_per_atom": 75, "magnetic_order": "ferromagnetic"}, "notes_on_the_results": {"notes": ["The density has maxima away from the nuclei, whose 0.79 electrons per formula unit belong to no atom.", "Some are so faint that a small change of the density could remove them. Sc has +0.62 e with them and about +0.46 without, so its charge is not settled.", "The basins leave out 5% of the cell, where the density is under 0.001 electrons per bohr³ or belongs to no atom."]}, "run_times": {"this_property": ["Our DFT code, r²SCAN single point with Bader charges (6 atoms, 900 k-points, spin-polarised): 77 s on 16 vCPUs (AMD EPYC)."]}}